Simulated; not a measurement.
{"formula": "Tm5Sb3", "space_group": "Pnma", "property": "relaxed structure and formation energy", "method": {"name": "r²SCAN+rVV10", "program": "our DFT code"}, "notes": ["A learned potential took the relaxation's first steps, and DFT finished it. No distortion of lower symmetry was looked for, except any that an order of spins or orbitals brings, so the crystal may be unstable against one.", "The values with spin–orbit coupling rest on a further run, with no atom moved. All the others leave it out. The coupling's change in the states at the Fermi level is from a coarse mesh of k-points, which in our tests left it up to 0.06 per eV per atom off.", "The hull is built from a list of measured and predicted phases of these elements, in the same method. Most of those were relaxed by a learned potential and then loosely by DFT, which in a few left the potential's cell as it was.", "The states at the Fermi level are averaged over about 0.1 eV.", "A label such as Tm1 counts that element's sites, in the structure's order.", "Tm is calculated as trivalent, with its 4f electrons held in the core, so their moment and levels are left out. Its PAW file is pslibrary's, regenerated with an added f projector that was set by agreement with VASP.", "Its values with spin–orbit coupling are our DFT code's without it, plus the changes that VASP finds in r²SCAN, since our DFT code can't add it with our PAW files that hold 4f electrons in the core."], "values": {"formation_energy_eV_per_atom": -1.033, "energy_above_hull_meV_per_atom": 0, "band_gap_eV": 0.0, "states_at_fermi_level_per_eV_per_atom": 0.62, "unenhanced_sommerfeld_coefficient_mJ_per_K2_per_mol_of_atoms": 1.46, "density_g_per_cm3": 9.57, "volume_Å3_per_atom": 26.24, "magnetic_order_without_4f_moments": "none", "formation_energy_with_spin_orbit_eV_per_atom": -1.03, "band_gap_with_spin_orbit_eV": 0.0, "states_at_fermi_level_with_spin_orbit_per_eV_per_atom": 0.63, "dimensions_of_bonding": 3, "is_polar": false, "nearest_neighbours_Å": {"Tm–Sb": 2.94}, "neighbours": {"Tm1": "5 Sb (1 at 3.04, 2 at 3.08 and 2 at 3.10 Å) and 7 Tm at 3.25 to 3.71 Å", "Tm2": "6 Sb at 2.99 to 3.41 Å and 2 Tm at 3.43 and 3.54 Å", "Tm3": "5 Sb (1 at 2.94, 2 at 3.15 and 2 at 3.23 Å) and 5 Tm (2 at 3.36, 1 at 3.62 and 2 at 3.64 Å)", "Tm4": "5 Sb at 2.95 to 3.44 Å and 6 Tm at 3.25 to 3.71 Å", "Sb1": "8 Tm at 2.94 to 3.41 Å [triangular dodecahedron]", "Sb2": "9 Tm at 3.08 to 3.44 Å"}, "lowest_mixture_of_other_formulas": [{"formula": "Tm2Sb", "space_group": "P4/nmm", "share_of_atoms": 0.75, "formation_energy_eV_per_atom": -0.922, "structure_is_from": "Alexandria"}, {"formula": "TmSb", "space_group": "Fm-3m", "share_of_atoms": 0.25, "formation_energy_eV_per_atom": -1.313, "structure_is_from": "the Materials Project"}], "energy_above_that_mixture_meV_per_atom": -13}, "measured": ["Measured at an unlisted temperature: a = 11.603 Å, b = 9.108 Å and c = 7.984 Å (Inorganic Chemistry, 2009; COD 4302122). The relaxed volume is 0.5% smaller. In the measured cell, the relaxed fractional coordinates put every atom within 0.03 Å of its measured place.", "Measured: volume 26.37 Å³/atom (273 K, diffraction)."], "structure": {"cell": {"a": 11.601, "b": 9.085, "c": 7.969}, "sites": [["Tm", "4c", 0.0048, 0.25, 0.0239], ["Tm", "4c", 0.2276, 0.25, 0.3271], ["Tm", "4c", 0.2911, 0.25, 0.8428], ["Tm", "8d", 0.0661, 0.0597, 0.6909], ["Sb", "4c", 0.4754, 0.25, 0.0967], ["Sb", "8d", 0.1745, 0.5088, 0.0631]], "relaxed_in": "r²SCAN+rVV10", "before_relaxation": {"source": "a measured one from the Crystallography Open Database", "space_group": "Pnma", "cell": {"a": 11.603, "b": 9.108, "c": 7.984}, "sites": [["Tm", "4c", 0.0047, 0.25, 0.0251], ["Tm", "4c", 0.2284, 0.25, 0.3248], ["Tm", "4c", 0.2914, 0.25, 0.8435], ["Tm", "8d", 0.0663, 0.0584, 0.6908], ["Sb", "4c", 0.4766, 0.25, 0.096], ["Sb", "8d", 0.1745, 0.5093, 0.0639]]}}, "notes_on_the_results": {"notes": ["The formation energy is relative to hcp Tm (with weak ferromagnetic 5d moments in r²SCAN+rVV10; another order or stacking of that metal may lie slightly lower) and rhombohedral Sb.", "Another structure of this formula, one from the Materials Project in space group P6_3/mcm, lies 4 meV per atom above the crystal, which counts as a tie, and its volume is about 2% smaller.", "The relaxed crystal is itself among the listed phases, one from the Materials Project, and the Materials Project or the COD lists a sample in its space group.", "Formation energies here have false steps from one lanthanide to the next. The energy above the hull mostly cancels these steps. These calculations overstate the lanthanides' contraction.", "No lower state came from starting with parallel or opposed spins. The first, coarse run had moments, which died in the relaxation.", "In r²SCAN+rVV10 the crystal came out without moments, but a metal with much Tm can have a lower state with weak 5d moments, as the element has. Its formation energy, and any height above the hull, would then be slightly too high."], "on_the_method": {"known_error": "On compounds with a large volume per atom in our tests, it missed measured formation enthalpies by 0.06 eV per atom and volumes by 1.7% on average. Its competing phases and elements may have used any of our builds. Put on one zero, their energies agreed within 0.13 meV per atom in nine of ten, but about one magnetic run in fifty ended in another state."}}, "run_times": {"relaxation_and_ground_state": ["The learned potential PET-OMat, first guess at the structure, which DFT may not use (32 atoms): 14 s on 4 vCPUs (AMD EPYC).", "Our DFT code, r²SCAN+rVV10 single point, 14 runs: from 15 s (32 atoms, 54 k-points, light settings) to 2.2 min (64 atoms, 3×3×3 k-mesh, spin-polarised, light settings) on 16 vCPUs, summing to 12 min.", "Our DFT code, r²SCAN+rVV10 relaxation, 2 runs (32 atoms, 54 k-points, spin-polarised, 6 steps): 2.1 min each on 16 vCPUs (AMD EPYC).", "Our DFT code, r²SCAN+rVV10 single point with band energies (32 atoms, 72 k-points, bands at 72 k-points): 53 s on 16 vCPUs (AMD EPYC)."]}}